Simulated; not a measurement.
{"formula": "BaThSb2", "space_group": "R-3m", "property": "relaxed structure and formation energy", "method": {"name": "r²SCAN+rVV10", "program": "our DFT code"}, "notes": ["A learned potential took the relaxation's first steps, and DFT finished it. No distortion of lower symmetry was looked for, except any that an order of spins or orbitals brings, so the crystal may be unstable against one.", "The values with spin–orbit coupling rest on a further run, with no atom moved. All the others leave it out. In our tests on ThN and ThTe, the coupling raised the formation energy by 0.01 eV per atom in our DFT code, but by 0.06 and 0.03 in VASP.", "The hull is built from a list of measured and predicted phases of these elements, in the same method. Most of those were relaxed by a learned potential and then loosely by DFT, which in a few left the potential's cell as it was.", "In our tests the cohesive energies of Th to Cm missed by up to 1 eV per atom.", "The formation energy is relative to bcc Ba, fcc Th and rhombohedral Sb.", "Our list of phases has no other structure of this formula, so none was compared.", "Thorium has no stable isotope, so this crystal is radioactive.", "With spin–orbit coupling a gap in r²SCAN+rVV10 is usually too narrow, so it needn't be nearer the real one than the gap without."], "caution": "Some of these results are doubtful; see the notes after them.", "structure": {"cell": {"a": 4.667, "c": 23.845}, "sites": [["Ba", "3a", 0, 0, 0], ["Th", "3b", 0, 0, 0.5], ["Sb", "6c", 0, 0, 0.2393]], "relaxed_in": "r²SCAN+rVV10", "before_relaxation": {"source": "a calculated one from the Alexandria database", "space_group": "R-3m", "cell": {"a": 4.694, "c": 23.977}, "sites": [["Ba", "3a", 0, 0, 0], ["Th", "3b", 0, 0, 0.5], ["Sb", "6c", 0, 0, 0.2387]]}}, "values": {"formation_energy_eV_per_atom": -1.264, "energy_above_hull_meV_per_atom": 0, "cohesive_energy_eV_per_atom": 4.81, "band_gap_eV": 0.26, "gap_is_direct": false, "least_direct_gap_eV": 0.65, "density_g_per_cm3": 6.79, "volume_Å3_per_atom": 37.48, "magnetic_order": "none", "formation_energy_with_spin_orbit_eV_per_atom": -1.27, "band_gap_with_spin_orbit_eV": 0.07, "least_direct_gap_with_spin_orbit_eV": 0.41, "dimensions_of_bonding": 3, "is_polar": false, "nearest_neighbours_Å": {"Th–Sb": 3.2, "Ba–Sb": 3.5}, "neighbours": {"Ba": "6 Sb at 3.50 Å [octahedron, angles 83 to 97°]", "Th": "6 Sb at 3.20 Å [octahedron, angles 86 to 94°]", "Sb": "3 Th at 3.20 Å and 3 Ba at 3.50 Å"}, "lowest_mixture_of_other_formulas": [{"formula": "Ba5Sb4", "space_group": "Cmce", "share_of_atoms": 0.45, "formation_energy_eV_per_atom": -1.316, "structure_is_from": "the Materials Project"}, {"formula": "Th3Sb4", "space_group": "I-43d", "share_of_atoms": 0.35, "formation_energy_eV_per_atom": -1.115, "structure_is_from": "the Materials Project"}, {"formula": "ThSb", "space_group": "Fm-3m", "share_of_atoms": 0.2, "formation_energy_eV_per_atom": -1.085, "structure_is_from": "the Materials Project"}], "energy_above_that_mixture_meV_per_atom": -64}, "notes_on_the_results": {"notes": ["With a gap as narrow as this crystal's, r²SCAN+rVV10 can put the wrong valley lowest, as it does in Ge.", "The relaxed crystal is itself among the listed phases, one from Alexandria.", "No moments survive from a start with parallel spins.", "The band gap is indirect, from Γ to the zone-boundary point k = (0, 0.5, 1). The least direct gap lies at the zone-boundary point k = (0, 0.5, 1). Here k is in the reciprocal axes of the conventional cell.", "In r²SCAN+rVV10, a gap as narrow as this crystal's is often half the real one, or less."], "on_the_method": {"known_error": "On compounds with a large volume per atom in our tests, it missed measured formation enthalpies by 0.06 eV per atom and volumes by 1.7% on average. Its competing phases and elements may have used any of our builds. Put on one zero, their energies agreed within 0.13 meV per atom in nine of ten, but about one magnetic run in fifty ended in another state."}}, "run_times": {"relaxation_and_ground_state": ["The learned potential PET-MAD, first guess at the structure, which DFT may not use (4 atoms): 12 s on 4 vCPUs (AMD EPYC).", "Our DFT code, r²SCAN+rVV10 single point, 5 runs (4 atoms): from 4 s (108 k-points) to 11 s (108 k-points, spin-polarised, light settings) on 4 vCPUs, summing to 33 s.", "Our DFT code, r²SCAN+rVV10 relaxation, 2 runs (4 atoms): 14 s (256 k-points, 3 steps) and 15 s (196 k-points, 5 steps) on 4 vCPUs.", "Our DFT code, r²SCAN+rVV10 single point with band energies, 2 runs (4 atoms, 196 k-points): 9 s (bands at 8 k-points) and 23 s (bands at 98 k-points) on 4 vCPUs.", "Our DFT code, r²SCAN+rVV10+SOC single point with band energies, 2 runs (4 atoms, 108 k-points): 9 s (bands at 10 k-points) and 13 s (with a search for the band edges over many further k-points) on 4 vCPUs.", "Together these used 8.5 vCPU-minutes."]}}